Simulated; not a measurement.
{"material": "amorphous SiO₂/largely crystalline HfO₂ with an oxide layer of 50% Bi and 50% Sn, at 3.6×10¹⁴ cations/cm²", "family": "thinner and thicker dipole layers between amorphous silica and largely crystalline hafnia", "design": {"dopant": "Bi", "codopant": "Sn", "share": 50, "cations": 4}, "added_cations_1e14_per_cm2": {"Bi": 1.81, "Sn": 1.81}, "method": "Learned potentials made this structure. NEP89 quenched the two films, and PET-MAD relaxed them, and then, with every mass set to 25 u, melted the middle of the stack at 5000 K, held it at 3200 K for 4.5 ps, cooled it to 1400 K in 9 ps and then to 100 K, and relaxed it. r²SCAN at 500 eV (PAW, Γ point, dipole correction) then relaxed it for up to 12 steps, towards 0.12 eV/Å. Atoms tagged 0 stayed where the potentials put them, and those tagged 2 moved as one body. The undoped stacks' and crystalline oxides' values were calculated beforehand in the DFT code, with the same PAW files. A threshold shift is the vacuum step of a blank, which is the same stack with a layer of HfO₂, less this stack's. The blank's layer has as many cations as this one. What HSE06 adds to the blank is taken from a blank with eight. No cell was tested for whether bonds still join the silica to the hafnia.", "check_against_measurements": "At this dose the method failed its check. With La, Al and Y, mean shifts from the blank were 0.165 V off, where predicting no shift gives 0.166, though the three came out in the measured order. From the stack with no layer, which wasn't the check's zero, they were 0.05 V off. The measured values were interpolated or scaled from other doses, and the other elements and quantities are unchecked at this one. No measured shift was compared for Bi. No measured shift was compared for Sn.", "limits": "There is no silicon channel, gate metal or fixed charge, and the layer was put at the interface by hand. The potentials have no explicit long-range electrostatics. PET-MAD's energies favour large dipoles more than r²SCAN's do, so it probably exaggerates differences between layers. The slab's free faces can set its gap. The melt's height is fixed by an assumed volume for each oxide, which the added thickness mostly repeats.", "note": "This is one small glass. Its step scatters from glass to glass by 0.6 to 1.2 V, depending on the layer, so only the mean of many is a prediction. A state's shares are as the DFT code divides it among the atoms, and another division would give other shares.", "zero_of_the_shifts": "The blank only adds HfO₂ to HfO₂, which should shift nothing, yet its vacuum step lies 0.21 ± 0.05 V from that of the stack with no layer, for an unknown cause. So the zero of these shifts is unsure by about that much, and those from the blank were mostly more negative than the measured ones. This layer's mean shift is negative from the blank and positive from the stack with no layer, so the calculation doesn't show which way it moves a threshold.", "threshold_shift_of_all_cells_V": {"mean": -0.192, "standard_error": 0.061, "cells": 123, "mean_from_the_stack_with_no_layer": 0.01}, "r2SCAN": {"vacuum_step_hafnia_less_silica_eV": -1.763, "slab_gap_eV": 3.463, "highest_filled_state_shares": {"O": 0.96, "Si": 0.0, "Hf": 0.04, "Bi": 0.0, "Sn": 0.0}, "lowest_empty_state_shares": {"O": 0.57, "Si": 0.03, "Hf": 0.04, "Bi": 0.04, "Sn": 0.32}, "threshold_shift_V": 0.777, "largest_force_left_eV_per_angstrom": 0.105, "dopants": {"Bi": {"effective_coordination_number": 3.12, "oxygen_bond_angstrom": 2.144, "share_of_its_oxygens_on_Si": 0.14, "share_of_its_oxygens_on_Hf": 0.86}, "Sn": {"effective_coordination_number": 4.52, "oxygen_bond_angstrom": 2.005, "share_of_its_oxygens_on_Si": 0.44, "share_of_its_oxygens_on_Hf": 0.56}}, "Si_O_Si_bridges": 45, "oxygens_on_one_Si": 7, "O_O_bonds": 0}, "structure_from_the_learned_potentials": {"cell_angstrom": [10.5, 10.5, 28.0], "elements": "O O Si O O O O O O Si Si O Si Si Si O O O Si O O O Si O O O Si Si O O Si O O O Si O Si O O Si O O O O O Si O Si O Si Si O O Si Si Si O O O O O Si O O O O Si Si O O O O Hf Hf O Hf O O Hf O Hf O O Hf Hf O Hf O Hf O O O O O O Hf O O O O O Hf O Hf O O Hf Hf O O Hf O O O O O O O O O Hf O O O O Hf O O Hf Hf Hf O O Hf O Hf Hf O O O O O Hf O O Bi O O O Sn O O Bi Sn O", "tags": "10000100011111010100010000011110100100011101110110011100100100010010101011121212111122212122221111112211112121212221212212112212111122222222112211111111111", "positions_angstrom": [[5.192, 4.518, 10.152], [2.27, 1.735, 8.395], [4.449, 5.534, 6.198], [8.019, 7.15, 5.205], [8.524, 3.012, 6.43], [0.106, 4.937, 10.529], [5.318, 6.712, 5.457], [0.569, 9.319, 8.645], [6.514, 10.289, 7.695], [2.805, 0.759, 9.597], [2.811, 7.223, 11.742], [5.924, 8.656, 9.852], [9.666, 0.394, 14.227], [0.682, 1.332, 11.812], [6.81, 8.898, 8.513], [10.131, 9.535, 14.977], [5.598, 1.404, 5.832], [8.337, 9.039, 9.124], [6.651, 0.181, 6.097], [6.735, 7.722, 7.403], [9.37, 0.597, 7.849], [5.54, 1.505, 13.507], [8.494, 4.187, 7.542], [1.124, 5.967, 8.321], [9.398, 8.479, 6.896], [2.342, 7.92, 7.174], [1.857, 1.486, 6.808], [9.669, 3.666, 10.213], [4.121, 1.378, 10.252], [3.765, 5.813, 12.055], [7.054, 1.817, 14.108], [7.057, 4.287, 8.243], [4.084, 3.044, 12.055], [2.818, 5.676, 6.104], [5.484, 4.293, 8.587], [1.559, 2.007, 12.974], [4.62, 2.615, 6.33], [8.17, 0.663, 5.66], [8.886, 5.684, 7.126], [5.288, 8.87, 11.344], [1.676, 7.248, 16.314], [5.89, 7.912, 12.537], [1.88, 10.378, 6.576], [3.736, 8.41, 11.244], [10.258, 2.338, 10.904], [1.42, 5.52, 9.834], [4.791, 5.529, 7.793], [3.9, 4.355, 11.138], [5.311, 10.418, 11.786], [1.972, 9.331, 7.809], [1.638, 6.504, 6.854], [8.263, 4.106, 10.897], [10.157, 0.374, 12.671], [7.133, 3.624, 11.931], [9.27, 1.555, 6.526], [6.573, 7.714, 5.783], [1.785, 6.894, 10.575], [0.367, 1.914, 6.249], [4.869, 4.063, 5.598], [6.397, 2.355, 11.225], [4.868, 2.918, 7.932], [9.285, 6.987, 6.244], [3.149, 9.836, 8.801], [7.871, 2.915, 13.229], [9.59, 3.572, 8.57], [6.321, 9.27, 5.311], [5.011, 1.59, 11.645], [9.541, 9.507, 8.152], [1.658, 0.568, 10.752], [3.066, 2.214, 6.01], [2.611, 4.444, 10.143], [0.346, 6.641, 5.852], [4.852, 4.339, 18.751], [8.663, 4.485, 18.692], [10.462, 8.681, 18.151], [3.269, 0.76, 21.258], [6.774, 0.49, 19.088], [8.519, 9.851, 20.779], [5.008, 9.724, 18.583], [6.768, 7.446, 22.792], [10.286, 1.807, 17.432], [6.658, 2.433, 15.528], [10.32, 5.645, 19.085], [6.987, 1.769, 17.386], [10.269, 6.007, 21.269], [3.265, 4.633, 22.742], [8.522, 3.342, 22.365], [5.106, 5.635, 17.245], [5.02, 8.594, 22.363], [3.131, 8.587, 18.362], [1.52, 7.123, 20.976], [5.018, 1.878, 20.972], [5.019, 7.125, 20.974], [3.267, 9.883, 22.726], [6.832, 6.354, 15.09], [8.531, 9.594, 18.641], [5.305, 0.516, 16.944], [10.249, 0.489, 19.168], [10.348, 3.101, 19.032], [6.749, 8.48, 18.902], [10.267, 7.445, 22.792], [3.269, 6.006, 21.269], [3.378, 0.428, 19.192], [1.459, 4.283, 18.667], [8.636, 3.111, 17.152], [10.274, 1.673, 15.098], [6.768, 6.01, 21.266], [1.566, 2.752, 14.835], [10.273, 2.193, 22.785], [3.223, 3.303, 18.629], [8.519, 8.597, 22.364], [6.512, 3.239, 18.613], [8.524, 4.602, 20.786], [1.523, 1.877, 20.967], [1.514, 9.849, 20.778], [8.023, 0.519, 14.232], [6.771, 9.889, 22.735], [5.135, 8.234, 16.972], [5.024, 9.85, 20.78], [10.274, 4.635, 22.743], [1.614, 9.951, 18.653], [3.269, 2.19, 22.792], [6.904, 5.777, 19.145], [1.012, 3.522, 16.763], [5.014, 4.599, 20.786], [5.018, 3.342, 22.367], [8.438, 5.744, 17.071], [6.769, 4.636, 22.737], [3.55, 7.0, 17.188], [6.76, 6.999, 17.457], [10.091, 8.078, 16.25], [3.101, 5.863, 18.908], [8.518, 7.126, 20.975], [10.271, 0.758, 21.259], [6.769, 2.196, 22.788], [1.519, 8.593, 22.363], [6.769, 0.76, 21.26], [3.271, 7.443, 22.795], [10.268, 9.887, 22.734], [8.52, 1.877, 20.972], [10.106, 6.509, 14.905], [3.356, 2.173, 15.349], [1.522, 3.342, 22.365], [1.519, 4.598, 20.784], [8.239, 8.358, 16.893], [8.512, 4.997, 15.121], [8.608, 0.538, 17.222], [6.332, 4.85, 12.638], [2.025, 7.626, 13.079], [5.426, 6.326, 13.645], [1.527, 4.519, 14.024], [3.82, 6.451, 14.918], [4.287, 0.437, 15.064], [1.72, 6.349, 14.518], [1.383, 0.609, 17.1]]}, "structure_after_r2SCAN": {"cell_angstrom": [10.5, 10.5, 28.0], "elements": "O O Si O O O O O O Si Si O Si Si Si O O O Si O O O Si O O O Si Si O O Si O O O Si O Si O O Si O O O O O Si O Si O Si Si O O Si Si Si O O O O O Si O O O O Si Si O O O O Hf Hf O Hf O O Hf O Hf O O Hf Hf O Hf O Hf O O O O O O Hf O O O O O Hf O Hf O O Hf Hf O O Hf O O O O O O O O O Hf O O O O Hf O O Hf Hf Hf O O Hf O Hf Hf O O O O O Hf O O Bi O O O Sn O O Bi Sn O", "tags": "10000100011111010100010000011110100100011101110110011100100100010010101011121212111122212122221111112211112121212221212212112212111122222222112211111111111", "positions_angstrom": [[5.236, 4.57, 10.144], [2.27, 1.735, 8.395], [4.449, 5.534, 6.198], [8.019, 7.15, 5.205], [8.524, 3.012, 6.43], [0.168, 5.013, 10.526], [5.318, 6.712, 5.457], [0.569, 9.319, 8.645], [6.514, 10.289, 7.695], [2.815, 0.757, 9.58], [2.907, 7.301, 11.698], [5.916, 8.648, 9.824], [9.819, 0.454, 14.199], [0.748, 1.359, 11.757], [6.81, 8.898, 8.513], [10.331, 9.594, 14.922], [5.598, 1.404, 5.832], [8.335, 9.043, 9.124], [6.651, 0.181, 6.097], [6.735, 7.722, 7.403], [9.37, 0.597, 7.849], [5.727, 1.558, 13.444], [8.494, 4.187, 7.542], [1.124, 5.967, 8.321], [9.398, 8.479, 6.896], [2.342, 7.92, 7.174], [1.857, 1.486, 6.808], [9.741, 3.736, 10.191], [4.112, 1.411, 10.237], [3.885, 5.9, 12.003], [7.241, 1.905, 13.994], [7.057, 4.287, 8.243], [4.186, 3.095, 12.03], [2.818, 5.676, 6.104], [5.484, 4.293, 8.587], [1.726, 1.975, 12.872], [4.62, 2.615, 6.33], [8.17, 0.663, 5.66], [8.886, 5.684, 7.126], [5.37, 8.953, 11.321], [1.825, 7.151, 16.248], [6.03, 8.007, 12.484], [1.88, 10.378, 6.576], [3.806, 8.542, 11.307], [10.353, 2.427, 10.898], [1.49, 5.569, 9.828], [4.791, 5.529, 7.793], [3.955, 4.416, 11.135], [5.438, 10.511, 11.703], [1.972, 9.331, 7.809], [1.638, 6.504, 6.854], [8.323, 4.213, 10.806], [10.221, 0.428, 12.621], [7.221, 3.67, 11.821], [9.27, 1.555, 6.526], [6.573, 7.714, 5.783], [1.944, 6.96, 10.483], [0.367, 1.914, 6.249], [4.869, 4.063, 5.598], [6.458, 2.431, 11.09], [4.868, 2.918, 7.932], [9.285, 6.987, 6.244], [3.149, 9.836, 8.801], [8.055, 2.9, 13.015], [9.59, 3.572, 8.57], [6.321, 9.27, 5.311], [5.091, 1.663, 11.545], [9.541, 9.507, 8.152], [1.654, 0.534, 10.698], [3.066, 2.214, 6.01], [2.657, 4.473, 10.16], [0.346, 6.641, 5.852], [5.091, 4.556, 18.511], [8.96, 4.794, 18.446], [10.696, 8.908, 17.909], [3.557, 0.998, 21.0], [7.032, 0.717, 18.847], [8.807, 10.09, 20.521], [5.261, 9.931, 18.338], [7.056, 7.685, 22.534], [10.53, 2.054, 17.216], [6.908, 2.719, 15.332], [10.606, 5.932, 18.834], [7.222, 2.018, 17.172], [10.557, 6.246, 21.011], [3.553, 4.872, 22.485], [8.81, 3.581, 22.107], [5.365, 5.853, 17.023], [5.308, 8.833, 22.105], [3.342, 8.841, 18.01], [1.808, 7.362, 20.719], [5.306, 2.117, 20.714], [5.308, 7.364, 20.716], [3.555, 10.122, 22.468], [7.047, 6.485, 14.936], [8.77, 9.839, 18.392], [5.583, 0.724, 16.714], [10.533, 0.739, 18.912], [10.618, 3.38, 18.796], [6.98, 8.706, 18.685], [10.556, 7.684, 22.534], [3.557, 6.245, 21.011], [3.648, 0.642, 18.933], [1.72, 4.553, 18.396], [8.879, 3.427, 16.909], [10.452, 1.791, 14.965], [7.056, 6.248, 21.008], [1.796, 2.829, 14.663], [10.561, 2.432, 22.528], [3.46, 3.54, 18.359], [8.807, 8.836, 22.106], [6.745, 3.468, 18.392], [8.812, 4.84, 20.528], [1.811, 2.116, 20.709], [1.803, 10.088, 20.521], [8.172, 0.603, 14.253], [7.059, 10.128, 22.477], [5.377, 8.444, 16.72], [5.312, 10.089, 20.522], [10.562, 4.874, 22.485], [1.868, 10.201, 18.386], [3.557, 2.428, 22.534], [7.22, 6.015, 18.872], [1.24, 3.769, 16.507], [5.303, 4.838, 20.528], [5.306, 3.581, 22.109], [8.836, 6.111, 16.804], [7.058, 4.875, 22.479], [3.787, 7.183, 16.945], [7.0, 7.245, 17.207], [10.225, 8.056, 16.134], [3.402, 6.097, 18.71], [8.806, 7.365, 20.717], [10.559, 0.997, 21.001], [7.057, 2.434, 22.53], [1.807, 8.832, 22.105], [7.057, 0.999, 21.002], [3.56, 7.682, 22.537], [10.556, 10.126, 22.476], [8.808, 2.116, 20.714], [10.312, 6.572, 14.646], [3.62, 2.373, 15.167], [1.81, 3.58, 22.107], [1.807, 4.836, 20.526], [8.421, 8.647, 16.684], [8.713, 5.081, 14.923], [8.855, 0.825, 17.026], [6.452, 4.861, 12.62], [2.072, 7.665, 13.008], [5.592, 6.403, 13.548], [1.796, 4.556, 13.762], [3.981, 6.574, 14.786], [4.439, 0.569, 14.931], [1.856, 6.346, 14.408], [1.666, 0.909, 16.848]]}, "run_times": ["melt and quench of 2 cells with the learned potential PET-MAD, 64 runs (155 atoms): 1,879 to 5,284 s each on 4 vCPUs (AMD EPYC, Intel Xeon).", "r²SCAN relaxation, 128 runs (155 atoms): 81 to 1,087 s each on 16 vCPUs (AMD EPYC, Intel Xeon).", "HSE06 single point, 4 runs (155 atoms): 502 to 830 s each on 16 vCPUs (AMD EPYC, Intel Xeon)."]}